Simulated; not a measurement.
{"formula": "RbTlY2S4", "space_group": "P-6m2", "property": "refractive index and optical absorption", "method": {"name": "r²SCAN with spin–orbit coupling, by independent particles, with the shift that would give HSE06's gap without the coupling, and without excitons, local fields or phonons", "program": "dft", "known_error": "In our tests it missed 15 measured gaps of compounds of Tl, Pb or Bi by 0.4 eV on average, mostly too low, and eight refractive indices were 4% too high."}, "notes": ["Each transition is smeared by 0.1 eV, which limits how well an onset is placed.", "The remaining notes are on the crystal's structure and ground state.", "The gap in r²SCAN+rVV10 is typically 20 to 30% too narrow, by our tests.", "With spin–orbit coupling a gap in r²SCAN+rVV10 is usually too narrow, so it needn't be nearer the real one than the gap without."], "caution": "Some of these results are doubtful; see the notes after them.", "values": {"refractive_index_at_long_wavelengths": 2.35, "electronic_permittivity": 5.54, "refractive_index_at_589_nm": 2.49, "refractive_index_at_589_nm_by_polarisation": {"across c": 2.48, "along c": 2.5}, "birefringence_at_long_wavelengths": 0.014, "birefringence_at_589_nm": 0.018, "abbe_number": null, "onset_of_direct_absorption_at_1_per_μm_eV": 3.63, "onset_above_band_gap_eV": 1.09, "onset_of_direct_absorption_at_10_per_μm_eV": 3.78, "direct_absorption_at_589_nm_per_μm": 0, "efficiency_of_an_ideal_solar_cell_0.5_μm_thick_by_direct_absorption_percent": 0.5}, "structure": {"cell": {"a": 4.014, "c": 15.087}, "sites": [["Rb", "1a", 0, 0, 0], ["Tl", "1d", "1/3", "2/3", 0.5], ["Y", "2i", "2/3", "1/3", 0.2535], ["S", "2g", 0, 0, 0.3518], ["S", "2h", "1/3", "2/3", 0.1547]], "relaxed_in": "r²SCAN+rVV10", "starting_structure": "a calculated one from the Open Quantum Materials Database"}, "ground_state": {"method": "r²SCAN+rVV10", "program": "dft", "energy_above_hull_meV_per_atom": 1, "magnetic_order": "none"}, "notes_on_the_results": {"notes": ["Every transition is moved up by 0.54 eV, which without the coupling would make the least direct gap 3.66 eV, as in HSE06. The coupling narrows r²SCAN's least direct gap by 0.03 eV, to 3.10 eV, which the shift makes 3.63 eV. It narrows r²SCAN's band gap by 0.25 eV, and the same change turns the 2.79 eV in HSE06 into 2.54 eV.", "All polarisations reach 1 per μm together, at 3.63 eV.", "Up to 11 eV, the mean ε₂, smoothed by 0.1 eV, has peaks of 12 at 4.6 eV and 7.7 at 6.9 eV.", "The mean index rises by 0.1143 from 656 to 486 nm, for an Abbe number of 13.0, which doesn't count, since with phonons the crystal would absorb some of that light across its indirect gap.", "Sunlight (AM1.5G) offers 5.7 mA/cm² above the band gap of 2.54 eV, of which a film 500 nm thick on a mirror, with no reflection at its front, absorbs 0.3 by direct transitions. With only the radiative loss of a perfect absorber with that gap, a film's efficiency would be 0.5%. With so indirect a gap a real film also absorbs with a phonon's help, as silicon does, and could be far more efficient.", "Without the coupling, by the same functional and shift, absorption would reach 1 per μm at 3.66 eV, which is 0.87 eV above its band gap of 2.79 eV; the spread between polarisations would be 0.09 eV; the index at 589 nm would be 2.47; the Abbe number would be 13.8; a film's efficiency would be 0.5%."]}, "run_times": {"this_property": ["r²SCAN single point, 2 runs (8 atoms): 6 s (243 k-points) and 12 s (72 k-points) on 4 vCPUs (Intel Xeon).", "r²SCAN single point with band energies, 2 runs (8 atoms, 72 k-points): 12 s (bands at 51 k-points) and 24 s (bands at 48 k-points) on 4 vCPUs (Intel Xeon).", "HSE06 single point with band energies (8 atoms, 72 k-points, bands at 2 k-points): 29 s on 16 vCPUs (Intel Xeon).", "r²SCAN+SOC single point with band energies (8 atoms, 72 k-points, with a search for the band edges over many further k-points): 11 s on 16 vCPUs (Intel Xeon).", "r²SCAN+SOC single point with independent-particle optics (8 atoms, 98 k-points, 21,168-point k-mesh for the optics, 166 bands): 10 min on 16 vCPUs (AMD EPYC).", "r²SCAN single point with independent-particle optics (8 atoms, 98 k-points, 21,168-point k-mesh for the optics, 83 bands): 78 s on 16 vCPUs (Intel Xeon).", "r²SCAN single point with independent-particle optics (8 atoms, 98 k-points, 83 bands, k·p interpolation between the k-points): 64 s on 4 vCPUs (Intel Xeon).", "Together these used 3.3 vCPU-hours."]}}